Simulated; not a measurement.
{"series": "cyclo[CCCCHCH]*, on the clean faces of conductors", "what_changes": "the face", "about": "These values are gathered from the members' own records, and the series may have further members that aren't given here. A pair of members is compared in the methods that have both. The methods disagree on it if two put it in opposite orders, each by more than any stated margin, and it's otherwise too close to tell if one is within that margin. Signs are counted likewise. A percentage is null where the mean size is within the margin. Agreement between methods doesn't show that they're right.", "quantities": [{"quantity": "the energy of 5 CH4(g) → cyclo[CCCCHCH]* + 9 H2(g), in eV", "methods_and_checks": ["Plane-wave PAW DFT. rev-vdW-DF2 made the structures and vibrations, from starts that learned potentials proposed, and r²SCAN+rVV10, optB88-vdW and RPBE are single points on those structures. optB88-vdW is close kin to rev-vdW-DF2, so their agreement shows little, and RPBE has no dispersion, so it binds large fragments too weakly. A star marks what is adsorbed. Each fragment is alone in its cell on a clean face, where a film that grows is crowded and rough. Energies are electronic, with no zero-point energy unless they say so. Against 9 binding energies of H, O and small molecules on Ru, Rh and Ir, derived from measurements, the mean absolute error was 0.33 eV (29% of the mean size) in rev-vdW-DF2, 0.49 (43%) in r²SCAN+rVV10, 0.33 (29%) in optB88-vdW and 0.29 (25%) in RPBE. In rev-vdW-DF2, all of them were too strong. RPBE's error is mostly that of NH₃ and two alkanes, which it binds too weakly or not at all. In rev-vdW-DF2, 7 differences between them of over 0.2 eV (0.61 on average) were 25% off, and 100% had the right sign. So rev-vdW-DF2 missed our pass mark (0.2 eV and 25%, with differences under 50% off and 85% right in sign). Trends between faces are barely tested. No measured case had a halogen, a precursor or a large ligand, or was on Mo or a compound."], "members": [{"member": "D0₂₃-ZrAl₃(110)", "rev-vdW-DF2": 6.53, "r²SCAN+rVV10": 7.44, "optB88-vdW": 6.43, "RPBE": 7.97}, {"member": "IrAl(110)", "rev-vdW-DF2": 7.8, "r²SCAN+rVV10": 8.59, "optB88-vdW": 7.95, "RPBE": 9.41}, {"member": "Ru(10-15)", "rev-vdW-DF2": 5.37, "r²SCAN+rVV10": 6.03, "optB88-vdW": 5.58, "RPBE": 7.17}, {"member": "RuAl(100)", "rev-vdW-DF2": 7.05, "r²SCAN+rVV10": 8.09, "optB88-vdW": 6.93, "RPBE": 8.34}, {"member": "ScSi(010)", "rev-vdW-DF2": 5.95, "r²SCAN+rVV10": 6.7, "optB88-vdW": 5.83, "RPBE": 7.36}, {"member": "Ti₅Si₃(0001)", "note": "It has no spin in r²SCAN+rVV10, which would make the slab a stronger magnet. Its energy includes rev-vdW-DF2's change with spin less the clean slab's, of 0.00 eV. It had the program's warning on its electronic state: unconfirmed state.", "rev-vdW-DF2": 4.23, "r²SCAN+rVV10": 5.0, "optB88-vdW": 4.35, "RPBE": 6.06}], "agreement": {"margin": 0.05, "all methods but RPBE": {"on_each_member's_sign": {"agree": 6, "disagree": 0}, "on_each_pair's_order": {"agree": 15, "disagree": 0}}, "all methods": {"on_each_member's_sign": {"agree": 6, "disagree": 0}, "on_each_pair's_order": {"agree": 15, "disagree": 0}}, "r²SCAN+rVV10 against rev-vdW-DF2": {"on_each_member's_sign": {"agree": 6, "disagree": 0}, "on_each_pair's_order": {"agree": 15, "disagree": 0}, "mean_difference": 0.82, "mean_absolute_difference_as_percent_of_the_mean_size": 13.3, "mean_absolute_difference_in_changes_between_members_as_percent_of_their_mean_size": 10.2}, "optB88-vdW against rev-vdW-DF2": {"on_each_member's_sign": {"agree": 6, "disagree": 0}, "on_each_pair's_order": {"agree": 15, "disagree": 0}, "mean_difference": 0.0233, "mean_absolute_difference_as_percent_of_the_mean_size": 2.2, "mean_absolute_difference_in_changes_between_members_as_percent_of_their_mean_size": 11.4}, "RPBE against rev-vdW-DF2": {"on_each_member's_sign": {"agree": 6, "disagree": 0}, "on_each_pair's_order": {"agree": 15, "disagree": 0}, "mean_difference": 1.56, "mean_absolute_difference_as_percent_of_the_mean_size": 25.4, "mean_absolute_difference_in_changes_between_members_as_percent_of_their_mean_size": 17.2}}}]}